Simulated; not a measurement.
{"formula": "PrCd", "space_group": "Pm-3m", "property": "surface energy and work function", "of": {"face": "(1 0 0)", "terminations": ["Pr, with Cd at 1.93 Å beneath it as cut", "Cd, with Pr at 1.93 Å beneath it as cut"]}, "method": {"name": "r²SCAN on a slab", "program": "our DFT code", "known_error": "In our r²SCAN tests on four faces of Fe and Ni, work functions were 0.25 to 1.0 eV too low, and Fe's mean surface energy matched measurement; other magnets' are untested."}, "notes": ["The slab was started in the crystal's magnetic order, and no other was tried at the face.", "The surface stress is rough: in our test on one face of a metal, it went from 0.8 to 1.9 N/m with the mesh and the thickness.", "The cut breaks 26.7 Pr–Cd (3.35 Å) and 6.7 Pr–Pr (3.87 Å) bonds per nm², for the two new faces together.", "The slab's two sides differ, so its energy and stress are their means, and any pair of numbers is in the order of the terminations.", "The slab is bare and stoichiometric. A learned potential (PET-OMat) chose its cut and starting positions, from which r²SCAN relaxed it, with its middle held. A reconstruction may have been missed, and no other thickness was tried.", "The remaining notes are on the crystal's structure and ground state.", "Pr is calculated as trivalent, with its 4f electrons held in the core, so their moment and levels are left out. Its PAW file is pslibrary's, regenerated with an added f projector that was set by agreement with VASP."], "caution": "The crystal's structure or ground state is in some doubt; see the notes after the results.", "structure": {"cell": {"a": 3.871}, "sites": [["Pr", "1a", 0, 0, 0], ["Cd", "1b", 0.5, 0.5, 0.5]], "relaxed_in": "r²SCAN", "starting_structure": "a measured one from the Crystallography Open Database", "slab": {"atoms": 8, "thickness_A": 15.5, "surface_cell": {"a": 3.87, "b": 3.87, "gamma": 90.0}}}, "values": {"mean_surface_energy_J_per_m2": 1.03, "work_function_eV": [3.0, 3.93], "mean_tensile_surface_stress_averaged_over_directions_N_per_m": 0.9, "outer_atoms_move_out_from_slab_middle_A": [{"Pr": -0.13}, {"Cd": 0.0}]}, "ground_state": {"method": "r²SCAN", "program": "our DFT code", "energy_above_hull_meV_per_atom": 0, "magnetic_order_without_4f_moments": "ferromagnetic"}, "notes_on_the_results": {"notes": ["The remaining notes are on the crystal's structure and ground state.", "DFT often gives a metal weak moments, outside its 4f shells, that the real one lacks, so this one's may not be real. In the real crystal, ordered 4f spins can induce such weak moments, and set their order."]}, "run_times": {"this_property": ["The learned potential PET-OMat, first guess at the structure, which DFT may not use (2 atoms): 8 s on 4 vCPUs (AMD EPYC).", "The learned potential PET-OMat, screening and relaxations of candidate slabs, 3 runs (at most 96 atoms): from 20 s (1 face) to 30 s (8 faces) on 16 vCPUs, summing to 72 s.", "Our DFT code, r²SCAN relaxation in a fixed cell, 4 runs (spin-polarised, cell with vacuum, 4 steps): from 27 s (8 atoms, 100 k-points) to 2.2 min (28 atoms, 28 k-points) on 16 vCPUs (AMD EPYC), summing to 3.7 min.", "Our DFT code, r²SCAN single point, 3 runs (spin-polarised, cell with vacuum): from 40 s (12 atoms, 140 k-points) to 2.6 min (28 atoms, 60 k-points) on 16 vCPUs (AMD EPYC), summing to 4.2 min.", "Our DFT code, r²SCAN single point, 5 runs (spin-polarised): from 20 s (2 atoms, 3,332 k-points) to 1.9 min (4 atoms, 1,740 k-points) on 4 vCPUs (AMD EPYC), summing to 5.3 min.", "Together these used 2.8 vCPU-hours.", "These runs were for 4 cuts of its faces together."]}}